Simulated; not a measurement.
{"formula": "GaAlO3", "space_group": "C2/m", "property": "Seebeck coefficient against doping and temperature", "of": {"carriers": "holes"}, "method": {"name": "Boltzmann equation at a constant relaxation time, on r²SCAN's bands with spin–orbit coupling", "program": "The DFT code and BoltzTraP2 26.3.1"}, "notes": ["BoltzTraP2 interpolated the bands from 312 k-points that symmetry leaves distinct, and misses further points near the edges by about 1 meV.", "Each mass is that of one parabolic band with as many holes and the same conductivity or Seebeck coefficient.", "The values without an axis are for grains of all orientations side by side. In so low a symmetry the axes are the conductivity's principal ones, which are found anew at each doping and temperature.", "While one sign of carrier conducts, the coefficient depends on how the relaxation time changes with energy, and not on its length. The second set of values has scattering in proportion to the density of states, which in doped crystals missed measurements by more, nearly always falling short, and sometimes had the wrong sign.", "Doping only moves the Fermi level in the static crystal's bands, which is crude at 10²¹ per cm³. Phonon drag and polarons are left out, and whether the crystal can be so doped or so heated isn't calculated.", "The remaining notes are on the crystal's structure and ground state.", "The gap in r²SCAN is typically 20 to 30% too narrow, by our tests."], "caution": "Some of these results are doubtful; see the notes after them.", "values": {"net_doping_per_cm3": [1e+18, 1e+19, 1e+20, 1e+21], "seebeck_coefficient_microvolt_per_K": {"300 K": [706, 508, 314, 148], "600 K": [798, 600, 402, 210], "900 K": [834, 636, 438, 240]}, "seebeck_coefficient_with_scattering_by_density_of_states_microvolt_per_K": {"300 K": [637, 439, 245, 82], "600 K": [736, 538, 341, 160], "900 K": [795, 597, 400, 210]}, "seebeck_coefficient_by_axis_microvolt_per_K": {"best conducting": {"300 K": [718, 520, 326, 159], "600 K": [804, 606, 408, 212], "900 K": [834, 635, 437, 238]}, "second": {"300 K": [678, 480, 285, 121], "600 K": [777, 579, 382, 196], "900 K": [826, 628, 430, 236]}, "third": {"300 K": [715, 517, 320, 146], "600 K": [805, 607, 410, 217], "900 K": [846, 647, 449, 252]}}, "conductivity_over_relaxation_time_1e18_per_ohm_m_s": {"300 K": [0.0081, 0.081, 0.81, 8.4], "600 K": [0.0078, 0.078, 0.78, 7.6], "900 K": [0.0069, 0.069, 0.69, 6.7]}, "conductivity_over_relaxation_time_by_axis_1e18_per_ohm_m_s": {"best conducting": {"300 K": [0.013, 0.13, 1.3, 15], "600 K": [0.014, 0.14, 1.4, 14], "900 K": [0.012, 0.12, 1.2, 12]}, "second": {"300 K": [0.007, 0.07, 0.68, 5.9], "600 K": [0.0054, 0.054, 0.53, 4.9], "900 K": [0.0045, 0.045, 0.45, 4.2]}, "third": {"300 K": [0.0042, 0.042, 0.43, 4.6], "600 K": [0.0043, 0.043, 0.43, 4.2], "900 K": [0.004, 0.04, 0.39, 3.9]}}, "fermi_level_below_the_valence_band_top_eV": {"300 K": [-0.14, -0.08, -0.02, 0.07], "600 K": [-0.35, -0.23, -0.11, 0.03], "900 K": [-0.58, -0.4, -0.22, -0.03]}, "conductivity_mass_in_electron_masses": {"300 K": [3.5, 3.5, 3.5, 3.4], "600 K": [3.6, 3.6, 3.6, 3.7], "900 K": [4.1, 4.1, 4.1, 4.2]}, "seebeck_mass_in_electron_masses": {"300 K": [5.2, 5.2, 5.3, 6.0], "600 K": [5.3, 5.3, 5.3, 5.2], "900 K": [4.7, 4.7, 4.7, 4.5]}, "highest_power_factor_over_relaxation_time_1e10_W_per_m_K2_s": {"300 K": 18, "600 K": 34, "900 K": 39}, "doping_at_that_power_factor_per_cm3": {"300 K": 1e+21, "600 K": 1e+21, "900 K": 1e+21}, "seebeck_coefficient_at_that_power_factor_microvolt_per_K": {"300 K": 148, "600 K": 210, "900 K": 240}, "gap_of_these_bands_eV": 3.99}, "structure": {"cell": {"a": 12.003, "b": 2.954, "c": 5.724, "beta": 104.26}, "sites": [["Ga", "4i", 0.0915, 0, 0.2969], ["Al", "4i", 0.3399, 0, 0.1816], ["O", "4i", 0.1651, 0, 0.6174], ["O", "4i", 0.1751, 0, 0.0611], ["O", "4i", 0.4988, 0, 0.2409]], "relaxed_in": "r²SCAN", "starting_structure": "an ordered model of a disordered alloy, made by putting other elements into a structure from the Materials Project or the Crystallography Open Database and relaxing it with the learned potential PET-OMat"}, "ground_state": {"method": "r²SCAN", "program": "dft", "energy_above_hull_meV_per_atom": 2, "magnetic_order": "none"}, "notes_on_the_results": {"notes": ["The bands have a gap of 3.99 eV, against a gap of 3.99 eV without spin–orbit coupling.", "Within 0.3 eV of their top, the valence bands have maxima at the zone-boundary point k = (1, 0, −0.5) (one valley) and at Γ (one valley, 0.08 eV lower). Here k is in the reciprocal axes of the conventional cell. Valleys with a barrier of under 15 meV between them count as one.", "The highest power factor is sought among the dopings of 10¹⁷ to 10²¹ per cm³ that give the coefficient the carriers' own sign, and leave the Fermi level within 0.5 eV of the gap. At 300, 600 and 900 K it is still rising at one of those limits."], "on_the_method": {"known_error": "In our only tests with gaps over 1 eV in r²SCAN, on three oxides and TiCoSb, whose gaps reach 2.2 eV, it fell short of all 14 measured coefficients, typically by a third."}}, "run_times": {"this_property": ["r²SCAN+SOC single point with band energies, 3 runs (10 atoms, 96 k-points): from 7 s (bands at 42 k-points) to 16 s (bands at 182 k-points) on 16 vCPUs (AMD EPYC), summing to 31 s.", "BoltzTraP2, band interpolation and Boltzmann transport (10 atoms, 5 bands, 312 irreducible k-points): 8 s on 4 vCPUs (AMD EPYC).", "BoltzTraP2, band interpolation and search for valleys (10 atoms, 5 bands, 312 irreducible k-points): 5 s on 4 vCPUs (AMD EPYC).", "Together these used 9.1 vCPU-minutes."]}}